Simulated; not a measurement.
{"formula": "CsCmO2", "space_group": "P6_3/mmc", "property": "relaxed structure and formation energy", "method": {"name": "r²SCAN", "program": "dft", "known_error": "On compounds of Pa to Cm in our tests, with or without rVV10, it missed over 50 measured formation enthalpies by 0.07 to 0.08 eV per atom and 147 volumes by 2.2% on average."}, "notes": ["DFT took every step of the relaxation. No distortion of lower symmetry was looked for, except any that an order of spins or orbitals brings, so the crystal may be unstable against one.", "The values with spin–orbit coupling rest on a further run, with no atom moved and the spins started along c. All the others leave it out. With Pa to Cm we haven't tested the coupling's effect on the formation energy against measurement, and it can differ much between functionals and between programs.", "The hull is built from a list of measured and predicted phases of these elements, in the same method. Most of those were relaxed by a learned potential and then loosely by DFT, which in a few left the potential's cell as it was.", "In our tests the cohesive energies of Th to Cm missed by up to 1 eV per atom.", "The density takes Cm's mass number as 247.", "The formation energy is relative to bcc Cs, antiferromagnetic distorted double hcp Cm and O₂ molecules.", "Nearly all the compounds of Cm from which the hull is built are copies of like elements' compounds, so a missing competing phase is likelier than usual.", "Curium has no stable isotope, so this crystal is radioactive.", "A non-collinear magnetic order, of which none was calculated, may be lower.", "Its gap is called direct or indirect in the zone of the magnetic cell, which is twice as large as the crystal's primitive cell and folds its bands.", "The gap in r²SCAN is typically 20 to 30% too narrow, by our tests.", "With spin–orbit coupling a gap in r²SCAN is usually too narrow, so it needn't be nearer the real one than the gap without.", "r²SCAN can choose the wrong magnetic order, or give one to a crystal that really has none."], "caution": "Some of these results are doubtful; see the notes after them.", "structure": {"cell": {"a": 3.646, "c": 13.744}, "sites": [["Cs", "2c", "1/3", "2/3", 0.25], ["Cm", "2a", 0, 0, 0], ["O", "4f", "1/3", "2/3", 0.5849]], "relaxed_in": "r²SCAN", "before_relaxation": {"source": "a guess, made by putting other elements into another crystal's structure, with its cell estimated from like compounds, by learned potentials and a fit to DFT's volumes", "space_group": "P6_3/mmc", "cell": {"a": 3.659, "c": 13.637}, "sites": [["Cs", "2c", "1/3", "2/3", 0.25], ["Cm", "2a", 0, 0, 0], ["O", "4f", "1/3", "2/3", 0.584]]}}, "values": {"formation_energy_eV_per_atom": -2.679, "energy_above_hull_meV_per_atom": 0, "cohesive_energy_eV_per_atom": 5.21, "band_gap_eV": 2.22, "gap_is_direct": false, "least_direct_gap_eV": 2.25, "density_g_per_cm3": 8.65, "volume_Å3_per_atom": 19.78, "magnetic_order": "antiferromagnetic", "kind_of_order_is_decided_in_this_method": true, "net_moment_μB_per_formula_unit": 0.0, "formation_energy_with_spin_orbit_eV_per_atom": -2.664, "band_gap_with_spin_orbit_eV": 1.75, "dimensions_of_bonding": 3, "is_polar": false, "nearest_neighbours_Å": {"Cm–O": 2.41, "Cs–O": 3.1}, "neighbours": {"Cs": "6 O at 3.10 Å [distorted CsO₆ trigonal prism]", "Cm": "6 O at 2.41 Å [CmO₆ octahedron, angles 82 to 98°]", "O": "3 Cm at 2.41 Å and 3 Cs at 3.10 Å"}, "shortest_distances_of_other_pairs_Å": {"Cs–Cs": 3.65, "Cm–Cm": 3.65}, "lowest_mixture_of_other_formulas": [{"formula": "Cm2O3", "space_group": "Ia-3", "share_of_atoms": 0.5, "formation_energy_eV_per_atom": -3.499, "structure_is_by_analogy": true}, {"formula": "Cs5CmO4", "space_group": "P2_1/c", "share_of_atoms": 0.5, "formation_energy_eV_per_atom": -1.759, "structure_is_by_analogy": true}], "energy_above_that_mixture_meV_per_atom": -49}, "notes_on_the_results": {"notes": ["Through its 6 O, Cm shares edges with 6 Cm. That count leaves out Cs.", "Another structure of this formula, one built by analogy with a form of RbSmO₂, in space group R-3m, lies 4 meV per atom above the crystal, which counts as a tie, and has nearly the same volume.", "The relaxed crystal is itself among the listed phases, one built by analogy with a form of CsSmO₂."]}, "run_times": {"relaxation_and_ground_state": ["r²SCAN single point, 10 runs (spin-polarised): from 8 s (8 atoms, 98 k-points, light settings) to 2.4 min (16 atoms, 48 k-points, light settings) on 4 vCPUs, summing to 6.3 min.", "r²SCAN single point, 4 runs (spin-polarised): from 26 s (32 atoms, 24 k-points, light settings) to 82 s (32 atoms, 108 k-points) on 16 vCPUs (Intel Xeon), summing to 3.2 min.", "r²SCAN relaxation (8 atoms, 98 k-points, spin-polarised, 6 steps): 52 s on 4 vCPUs (Intel Xeon).", "r²SCAN relaxation (16 atoms, 216 k-points, spin-polarised, 4 steps): 2.9 min on 16 vCPUs (Intel Xeon).", "r²SCAN single point with band energies, 2 runs (16 atoms, 216 k-points, spin-polarised): 61 s (bands at 56 k-points) and 70 s (bands at 26 k-points) on 16 vCPUs (Intel Xeon).", "r²SCAN single point with band energies (16 atoms, 24 k-points, bands at 12 k-points, spin-polarised): 78 s on 4 vCPUs (Intel Xeon).", "r²SCAN+SOC single point with band energies, 2 runs (16 atoms, 24 k-points): 2.7 min (bands at 12 k-points) and 5.5 min (with a search for the band edges over many further k-points) on 16 vCPUs.", "Together these used 5.0 vCPU-hours."]}}